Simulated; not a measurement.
{"formula": "NbW2Mo3", "space_group": "Cmmm", "property": "plasma frequency and Fermi velocity", "method": {"name": "r²SCAN", "program": "The DFT code and BoltzTraP2 26.3.1", "known_error": "In our tests on 28 metals, its plasma frequencies missed the measured ones by 13% in the median and were mostly too high, most of all in the magnets Fe and FeSn, at 1.7 and 2.6 times the measured."}, "notes": ["BoltzTraP2 interpolated the bands from 870 irreducible k-points. The sums over the Fermi surface are at 300 K, without spin–orbit coupling. The plasma frequency is Drude's, unscreened. All electrons are taken to have one mean free path λ, which isn't calculated. Correlations that make electrons heavier are left out."], "structure": {"cell": {"a": 4.509, "b": 9.538, "c": 4.481}, "sites": [["Nb", "2a", 0, 0, 0], ["W", "4i", 0, 0.3315, 0], ["Mo", "2c", 0.5, 0, 0.5], ["Mo", "4j", 0, 0.168, 0.5]], "relaxed_in": "r²SCAN", "starting_structure": "a calculated one from the Alexandria database"}, "values": {"plasma_frequency_eV": 6.83, "rms_fermi_velocity_1e5_m_per_s": 8.08, "resistivity_times_mean_free_path_1e-16_ohm_m2": 9.24, "lowest_plasma_frequency_eV": 6.59, "highest_plasma_frequency_eV": 7.03, "resistivity_times_mean_free_path_along_best_axis_1e-16_ohm_m2": 8.59, "resistivity_times_mean_free_path_along_worst_axis_1e-16_ohm_m2": 10.3}, "ground_state": {"method": "r²SCAN", "program": "dft", "energy_above_hull_meV_per_atom": 23, "magnetic_order": "none"}, "notes_on_the_results": {"notes": ["The plasma frequency is 7.03 eV along a, 6.88 along b and 6.59 along c, with a root mean square of 6.83. On their own k-mesh, these sums have 0.44 states per eV and atom at the Fermi level.", "The resistivity times λ is 8.59 × 10⁻¹⁶ Ω m² along b, 8.96 along a and 10.3 along c, with a harmonic mean of 9.24."]}, "run_times": {"this_property": ["r²SCAN single point with band energies, 3 runs (6 atoms, 432 k-points): from 14 s (bands at 137 k-points) to 22 s (bands at 320 k-points) on 4 vCPUs (AMD EPYC), summing to 58 s.", "r²SCAN single point with band energies, 2 runs (6 atoms, 432 k-points): 8 s (bands at 348 k-points) and 10 s (bands at 870 k-points) on 16 vCPUs (AMD EPYC).", "BoltzTraP2, band interpolation and Boltzmann transport, 3 runs (6 atoms, 6 bands): from 10 s (137 irreducible k-points) to 14 s (870 irreducible k-points) on 4 vCPUs (AMD EPYC), summing to 35 s.", "Together these used 11 vCPU-minutes."]}}